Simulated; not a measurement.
{"formula": "AgGaGeS4", "space_group": "I-4", "property": "Pockels effect", "method": {"name": "r²SCAN perturbation theory for χ⁽²⁾, the Raman tensors, the Born charges and the vibrations at Γ, in a clamped cell at 0 K and at low optical frequency", "program": "The DFT code, with our own scripts for combining those by Veithen, Gonze and Ghosez's formula", "known_error": "In our tests on ten bulk crystals with gaps over 1.5 eV in r²SCAN, a main entry was typically 16% from the measured one and 0.6 to 1.3 times it, but three or four times off against films of AlN and GaN, and other entries were rougher."}, "notes": ["r is in Voigt's notation, with x, y and z along a, b and c. Symmetry gives the entries that aren't listed, and all change sign in the inverted crystal.", "Each largest value is over all polarisations of the light and directions of the field. The field's sense, which isn't given, is the one that makes r positive, and its parts' signs follow that.", "A field E changes the refractive index n by −n³rE/2.", "The remaining notes are on the crystal's structure and ground state.", "r²SCAN puts Cu's and Ag's filled d levels too high, so such a compound's gap is typically 0.6 to 1.1 eV too narrow, and can close."], "caution": "The crystal's structure or ground state is in some doubt; see the notes after the results.", "values": {"largest_r_pm_per_V": 4.59, "largest_n3r_pm_per_V": 63.2, "largest_n3r_over_the_permittivity_along_the_field_pm_per_V": 7.45, "of_the_largest_r": {"light_polarised": "at θ = 50° from z and φ = −40° from x", "field": "at θ = 66° from z and φ = −40° from x", "electrons_part_pm_per_V": 2.85, "ions_part_pm_per_V": 1.74, "clamped_permittivity_along_the_field": 8.49, "vibrations_that_give_most": [{"frequency_cm-1": 59, "part_pm_per_V": 0.92, "kinetic_energy": "54% on Ag, 29% on S and 12% on Ge"}, {"frequency_cm-1": 200, "part_pm_per_V": 0.3, "kinetic_energy": "67% on S, 13% on Ge and 13% on Ag"}, {"frequency_cm-1": 135, "part_pm_per_V": 0.27, "kinetic_energy": "43% on Ga, 33% on S and 20% on Ge"}]}, "r_pm_per_V": {"r41": 4.18, "r63": 3.14, "r51": -0.8, "r13": -0.6}, "electrons_parts_pm_per_V": {"r41": 2.36, "r63": 2.36, "r51": -1.0, "r13": -1.0}, "ions_parts_pm_per_V": {"r41": 1.82, "r63": 0.78, "r51": 0.2, "r13": 0.41}, "refractive_indices_for_light_polarised": {"across c": 2.398, "along c": 2.397}}, "structure": {"cell": {"a": 5.737, "c": 9.675}, "sites": [["Ag", "2a", 0, 0, 0], ["Ga", "2b", 0, 0, 0.5], ["Ge", "2c", 0, 0.5, 0.25], ["S", "8g", 0.2187, 0.2435, 0.3646]], "relaxed_in": "r²SCAN", "starting_structure": "a calculated one from the Alexandria database"}, "ground_state": {"method": "r²SCAN", "program": "dft", "energy_above_hull_meV_per_atom": 0, "magnetic_order": "none"}, "notes_on_the_results": {"notes": ["The electrons' response keeps r²SCAN's own gap, which is about 2.4 eV on its k-mesh, though a mesh can miss the band edges. The cell is clamped, as above its acoustic resonances, so the part that a piezoelectric strain adds is left out.", "The product n³r is largest for about the same light and field as r.", "The ratio of n³r to the clamped permittivity along the field is largest for about the same light and field as r.", "The remaining notes are on the crystal's structure and ground state.", "Learned potentials relaxed some other structures of this formula and put them higher, and DFT didn't calculate them, so one may still be lower."]}, "run_times": {"this_property": ["r²SCAN DFPT Raman tensors and χ⁽²⁾ with their ground state (7 atoms, 4×4×4 k-mesh, 6×6×6 k-mesh for the density and further k-points of its own for the field's response): 88 s on 16 vCPUs (Intel Xeon).", "r²SCAN DFPT Γ-point phonons, permittivity and Born charges with their ground state (7 atoms, 5×5×5 k-mesh, further k-points of its own for the field's response): 24 s on 16 vCPUs (AMD EPYC).", "Together these used 30 vCPU-minutes."]}}